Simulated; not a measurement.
{"formula": "Rb3Y2InO6", "space_group": "C2/m", "property": "effective masses", "method": {"name": "r²SCAN without spin–orbit coupling or phonons, as the bare bands' conductivity masses, averaged over each edge's carriers at 300 K", "program": "The DFT code and BoltzTraP2 26.3.1", "known_error": "We have no test on bands as narrow as its holes', whose masses depend strongly on the functional, and whose real carriers often hop as small polarons, while in our tests the electrons' masses of 12 semiconductors were 8% off HSE06's."}, "notes": ["A carrier's mass is the harmonic mean over directions.", "The distance to the next band is the least at one k-point, among the states within 0.1 eV of the edge.", "Coordinates of k are in the reciprocal axes of the conventional cell.", "The remaining notes are on the crystal's structure and ground state.", "The gap in r²SCAN is typically 20 to 30% too narrow, by our tests."], "values": {"electron_mass_mₑ": 0.42, "electron_masses_by_direction_mₑ": {"at 2° from the normal to the ab plane": 0.49, "across that direction": 0.39}, "electron_density_of_states_mass_mₑ": 0.41, "effective_density_of_conduction_states_at_300_K_per_cm3": 6.6e+18, "conduction_bottom_at": "Γ", "distance_to_the_next_conduction_band_eV": 1.82, "hole_mass_mₑ": 4.0, "hole_masses_by_direction_mₑ": {"at 16° from [101]": 3.4, "along b": 4.4, "at 8° from [10−1]": 4.5}, "hole_density_of_states_mass_mₑ": 5.8, "effective_density_of_valence_states_at_300_K_per_cm3": 3.5e+20, "valence_top_at": "zone-boundary point k = (0, 1, 0.5)", "distance_to_the_next_valence_band_eV": 0.02}, "structure": {"cell": {"a": 5.948, "b": 10.301, "c": 6.789, "beta": 106.96}, "sites": [["Rb", "2a", 0, 0, 0], ["Rb", "4g", 0, 0.3351, 0], ["Y", "4h", 0, 0.1668, 0.5], ["In", "2d", 0, 0.5, 0.5], ["O", "4i", 0.2311, 0, 0.6766], ["O", "8j", 0.2227, 0.3362, 0.6767]], "relaxed_in": "r²SCAN", "starting_structure": "a calculated one from the Alexandria database"}, "ground_state": {"method": "r²SCAN", "program": "dft", "energy_above_hull_meV_per_atom": 26, "magnetic_order": "none"}, "run_times": {"this_property": ["r²SCAN single point with band energies, 5 runs (12 atoms, 48 k-points): from 9 s (bands at 88 k-points) to 20 s (bands at 320 k-points) on 16 vCPUs (Intel Xeon), summing to 70 s.", "BoltzTraP2, band interpolation and Boltzmann transport (12 atoms, 7 bands, 564 irreducible k-points): 8 s on 4 vCPUs (AMD EPYC).", "Together these used 19 vCPU-minutes."]}}